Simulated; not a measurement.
{"formula": "RaCoF6", "space_group": "P-1", "property": "relaxed structure and formation energy", "method": {"name": "r²SCAN+U (U = 2.3 eV on Co)", "program": "dft", "known_error": "On oxides and halides with a U in our tests, it missed measured formation enthalpies by 0.03 eV per atom and volumes by 1% on average."}, "notes": ["DFT took every step of the relaxation. No distortion of lower symmetry was looked for, except any that an order of spins or orbitals brings, so the crystal may be unstable against one.", "The values with spin–orbit coupling rest on a further run, with no atom moved and the spins started along c. All the others leave it out.", "The hull is built from a list of measured and predicted phases of these elements, in the same method. Most of those were relaxed by a learned potential and then loosely by DFT, which in a few left the potential's cell as it was.", "The energies of the metals with a U, and of O₂, F₂ and Cl₂, each have a shift that is fitted to measured formation enthalpies.", "In our tests on fluorides of Cr and Co, the method favoured the metal's higher valence by about 0.2 eV per metal atom, which bears on the energy above the hull.", "A label such as F1 counts that element's sites, in the structure's order.", "The crystal's structure is within 0.1 Å of space group R-3.", "The formation energy is relative to bcc Ra, Co's fitted energy and F₂'s fitted energy.", "Nearly all the compounds of Ra from which the hull is built are copies of like elements' compounds, so a missing competing phase is likelier than usual.", "Radium has no stable isotope, so this crystal is radioactive.", "Its gap is called direct or indirect in the zone of the magnetic cell, which is twice as large as the crystal's primitive cell and folds its bands.", "In our tests on five chlorides and bromides, the gap in r²SCAN with a U was up to 1.5 eV too narrow. We have tested no fluoride, whose gap may be several eV too narrow.", "r²SCAN+U can choose the wrong magnetic order, or give one to a crystal that really has none.", "With a U, an order of the d orbitals can distort a crystal far more than it really does."], "caution": "Some of these results are doubtful; see the notes after them.", "values": {"formation_energy_eV_per_atom": -2.775, "energy_above_hull_meV_per_atom": 0, "band_gap_eV": 2.18, "gap_is_direct": true, "least_direct_gap_eV": 2.18, "density_g_per_cm3": 5.88, "volume_Å3_per_atom": 14.08, "magnetic_order": "antiferromagnetic", "kind_of_order_is_decided_in_this_method": true, "net_moment_μB_per_formula_unit": 0.0, "formation_energy_with_spin_orbit_eV_per_atom": -2.774, "band_gap_with_spin_orbit_eV": 2.17, "dimensions_of_bonding": 3, "is_polar": false, "nearest_neighbours_Å": {"Co–F": 1.79, "Ra–F": 2.85}, "neighbours": {"Ra": "12 F at 2.85 to 2.92 Å [distorted RaF₁₂ cuboctahedron]", "Co": "6 F at 1.79 Å [CoF₆ octahedron]", "F1": "1 Co at 1.79 Å and 2 Ra at 2.87 and 2.92 Å", "F2": "1 Co at 1.79 Å and 2 Ra at 2.87 and 2.92 Å", "F3": "1 Co at 1.79 Å and 2 Ra at 2.85 and 2.90 Å"}, "shortest_distances_of_other_pairs_Å": {"Ra–Co": 3.59}, "lowest_mixture_of_other_formulas": [{"formula": "RaCoF5", "space_group": "P2_12_12_1", "share_of_atoms": 0.875, "formation_energy_eV_per_atom": -3.067, "structure_is_by_analogy": true}, {"formula": "F2", "share_of_atoms": 0.125}], "energy_above_that_mixture_meV_per_atom": -92}, "structure": {"cell": {"a": 4.845, "b": 4.898, "c": 4.902, "alpha": 98, "beta": 97.88, "gamma": 98.02}, "sites": [["Ra", "1a", 0, 0, 0], ["Co", "1h", 0.5, 0.5, 0.5], ["F", "2i", 0.2014, 0.573, 0.2823], ["F", "2i", 0.2829, 0.2016, 0.5726], ["F", "2i", 0.4271, 0.7181, 0.7985]], "relaxed_in": "r²SCAN+U (U = 2.3 eV on Co)", "before_relaxation": {"source": "a guess, made by putting other elements into another crystal's structure, with its cell estimated from like compounds, by learned potentials and a fit to DFT's volumes", "space_group": "R-3", "cell": {"a": 7.309, "c": 7.023}, "sites": [["Ra", "3a", 0, 0, 0], ["Co", "3b", 0, 0, 0.5], ["F", "18f", 0.0859, 0.2259, 0.6521]]}}, "notes_on_the_results": {"notes": ["The lowest orders that were compared lie within 1 meV per magnetic atom of each other, so in this method the crystal would order only below about 10 K, if at all, unless other pairs of spins couple more strongly.", "The crystal's relaxation began in space group R-3 with 8 atoms in the primitive cell, and didn't keep that symmetry.", "Through its 12 F, Ra shares faces with 2 Co, edges with 6 Ra, and corners with 6 Co. Through its 6 F, Co shares faces with 2 Ra, and corners with 6 Ra.", "Another structure of this formula, one built by analogy with a form of BaNiF₆, in space group R-3m, lies 2 meV per atom above the crystal, which counts as a tie, and its volume is about 2% larger.", "Occupations of the d shells' natural orbitals, out of 1 for each spin, with U = 2.3 eV on Co: Co, majority 1.00 × 2, 0.99, 0.45 × 2 and minority 1.00 × 2, 0.37, 0.36, 0.19.", "The electrons with a U may settle in several states, and this is the lowest that a search found in this cell. The orbitals with a U have less symmetry than the starting structure, and the atoms were free to follow."]}, "run_times": {"relaxation_and_ground_state": ["r²SCAN+U single point, 17 runs: from 22 s (8 atoms, 100 k-points, spin-polarised) to 1.9 min (8 atoms, 96 k-points, spin-polarised) on 4 vCPUs (Intel Xeon), summing to 15 min.", "r²SCAN+U single point, 14 runs (spin-polarised): from 15 s (16 atoms, 48 k-points, light settings) to 1.9 min (16 atoms, 192 k-points) on 16 vCPUs, summing to 7.7 min.", "r²SCAN+U relaxation, 2 runs (8 atoms, 100 k-points, spin-polarised): 2.3 min (10 steps) and 2.7 min (7 steps) on 4 vCPUs (Intel Xeon).", "r²SCAN+U relaxation, 4 runs (8 atoms, spin-polarised): from 1.7 min (96 k-points, 4 steps) to 3.5 min (96 k-points, 12 steps) on 16 vCPUs (Intel Xeon), summing to 11 min.", "r²SCAN+U search for the lowest filling of the orbitals, 3 runs (spin-polarised, light settings): from 41 s (16 atoms, 12 k-points) to 2.5 min (8 atoms, 3×3×3 k-mesh) on 4 vCPUs (Intel Xeon), summing to 5.0 min.", "r²SCAN+U single point with band energies, 3 runs (16 atoms, spin-polarised): from 15 s (32 k-points, bands at 13 k-points) to 3.1 min (192 k-points, bands at 175 k-points) on 16 vCPUs, summing to 4.8 min.", "r²SCAN+U+SOC single point with band energies (16 atoms, 32 k-points, bands at 13 k-points): 3.5 min on 16 vCPUs (Intel Xeon).", "Together these used 8.8 vCPU-hours."]}}